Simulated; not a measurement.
{"material": "amorphous Zr₂Al₂O₇", "defect": "B in place of Al", "method": "These results are calculated by density functional theory, in the hybrid HSE06 unless a key names another functional. The film is modelled by 6 periodic cells, with no surface, which were chosen from 8 for a low energy and a wide gap. First the learned potential PET-MAD-S 1.6 quenched them from the melt at about 60 K/ps, with springs to keep hot anions from pairing. r²SCAN then aged each by keeping whichever of over 100 local disturbances lowered it, and r²SCAN+rVV10 relaxed it to zero stress. Plain r²SCAN then relaxed its atoms once more. Each site is a random Al atom of a cell. The film only relaxes about the defect, and isn't melted or annealed with it, so an impurity that was there during growth may be bonded otherwise. Our plane-wave PAW DFT code relaxed each charge at fixed volume and spin, first in r²SCAN (500 eV) from distorted starts and from the neighbouring charges' structures, and then in HSE06 (450 eV) from the best of those, at Γ. Spin–orbit coupling and zero-point motion are left out. Charged cells have Kumagai and Oba's correction, and vertical levels that of Gake et al., both in our own code, with the film's dielectric constants from perturbation theory in r²SCAN, at Γ in one to three of its cells.", "known_error": "In our tests, mostly on vacancies, H and main-group guests in oxides and nitrides, a site's thermodynamic level in HSE06 moved by 0.05 eV in VASP at the same structures (root mean square), by 0.2 in a cell four times as large, and by 0.2 with 60% more starts, which moved a mean of six sites by 0.1. Most hardly moved, and a few by 1 eV or more. Those starts moved HSE06's vertical levels by 0.4 eV, and formation energies in both HSE06 and r²SCAN by 0.2, apart from two sites in Si₃N₄. Where we compared them, HSE06's gaps of such cells lay from about 1.5 eV under measured ones (SiO₂ and AlN) to about 1 over (Nb₂O₅), so whether a level near an edge is in a real film's gap isn't settled.", "check_against_measurements": "In HSE06, eleven vertical levels in amorphous oxides were 0.9 eV from measured absorption, photoemission and detrapping energies (root mean square), which misses our bar of 0.6, though an absorption also has the attraction that these leave out. The error in a change was 1.2 eV, against 2.1 for predicting none. HSE06's thermodynamic levels in two silicate glasses failed against redox potentials in melts: under 80% of pairs were in order, and changes were worse than predicting none. A melt compensates each charge and these cells don't, and the errors follow the defect's charge, by about 1 eV for each unit.", "definitions": "A level is the Fermi level at which two relaxed charges are equal in energy, whatever barrier lies between them. A vertical level keeps the atoms of its first charge, and has no attraction between electron and hole. Each method's edges are its own highest filled and lowest empty levels of the same cell with nothing added. They can be tail states, and they and the film's own traps can lie on the miscoordinated atoms that a fast quench leaves. U is the level at which a charge gains an electron less that at which it loses one. It is given only at sites where every carrier is on or beside the defect, and the spin on the B changes in both steps with no bond between anions made or broken, so its mean needn't be the difference of the mean levels. A carrier counts as spread if under about half of it lies in a sphere of 15 atoms' volume. So small a cell can't hold a shallow, hydrogen-like state. A state with no unpaired electron is spin-restricted. Each method has its own state of each charge, which is the lowest that it found, except that one with a spread carrier has to be 0.7 eV lower to count, and one with a carrier trapped elsewhere 0.5 eV. Charges that weren't tried can be lower, as the film itself can trap further carriers. A bond is any contact within 0.45 Å of the covalent radii's sum that no third atom bridges at over 80°. Formation energies have the Fermi level at the method's own valence edge, and exchange atoms with α-rhombohedral B and fcc Al. They leave out what the glass itself gained, where undoing the defect shows a gain. If the B held all the change, its formal valence would be the charge plus 3. An atom's spin or share is that in its Voronoi cell.", "charges_tried": ["+1", "0", "−1"], "site": "4 of 6", "place_angstrom": [6.0, 3.12, 3.83], "bonds_of_the_Al_that_was_there_in_r2scan": "O at 1.74, O at 1.80, O at 1.80, O at 1.85 Å", "the_host_cells_atoms_by_number_of_bonds_in_r2scan": {"Al": {"4": 10, "5": 8, "6": 2}, "O": {"2": 2, "3": 54, "4": 13, "5": 1}, "Zr": {"5": 1, "6": 8, "7": 10, "8": 1}}, "structure_before_relaxing_made_from_the_r2scan_host": {"lattice_angstrom": [[10.825, 0.363, -0.146], [0.36, 10.8, 0.11], [-0.147, 0.114, 10.931]], "positions_angstrom": {"Al1": [8.62, 1.6, 8.9], "Al2": [7.58, 10.21, 0.3], "Al3": [9.9, 3.07, 6.56], "Al4": [7.28, 7.01, 9.49], "Al5": [2.55, 7.29, 1.94], "Al6": [4.23, 2.61, 1.33], "Al7": [7.4, 5.77, 1.21], "Al8": [0.47, 0.32, 7.69], "Al9": [0.63, 0.97, 4.49], "Al10": [3.41, 1.1, 4.15], "Al11": [5.43, 6.5, 3.53], "Al12": [4.3, 4.5, 7.26], "Al13": [2.96, 9.18, 3.81], "Al14": [-0.04, 1.85, 0.77], "Al15": [7.26, 8.46, 2.86], "Al16": [5.66, 9.37, 5.38], "Al17": [8.4, 4.58, 8.65], "Al18": [2.14, 2.72, 6.81], "Al19": [8.94, 8.15, 7.1], "O20": [10.21, 2.54, 4.97], "O21": [6.53, 9.32, 1.5], "O22": [3.67, 8.76, 9.24], "O23": [0.43, 10.71, 1.55], "O24": [4.21, 10.71, 0.08], "O25": [4.81, 0.51, 8.17], "O26": [4.79, 2.16, 4.75], "O27": [2.15, 1.82, 5.27], "O28": [8.53, 4.0, 7.0], "O29": [3.69, 6.69, 3.3], "O30": [4.61, 6.11, 6.29], "O31": [0.76, 6.1, 5.64], "O32": [2.18, 10.78, 3.63], "O33": [6.29, 4.76, 0.22], "O34": [-0.23, 4.74, 3.29], "O35": [3.4, 4.2, 1.33], "O36": [8.05, 9.9, 3.7], "O37": [4.32, 10.17, 4.61], "O38": [8.63, 4.89, 4.64], "O39": [10.26, 11.22, 3.91], "O40": [4.17, 5.38, 8.77], "O41": [3.5, 7.03, 0.4], "O42": [6.34, 9.62, 10.0], "O43": [1.32, 6.0, 1.52], "O44": [7.97, 8.26, 8.53], "O45": [9.11, 2.29, 1.45], "O46": [7.23, 1.41, 7.67], "O47": [8.36, 7.0, 5.92], "O48": [5.66, 8.69, 7.03], "O49": [9.15, 9.68, 1.04], "O50": [2.59, 8.17, 5.22], "O51": [3.8, 2.76, 7.63], "O52": [1.46, 5.86, 9.66], "O53": [1.82, 1.6, 0.18], "O54": [6.36, 6.85, 2.08], "O55": [3.65, 8.99, 2.11], "O56": [10.57, 7.65, 7.48], "O57": [10.7, 8.15, 10.39], "O58": [1.82, 1.35, 8.07], "O59": [0.53, 3.49, 7.22], "O60": [8.59, 10.71, 9.57], "O61": [8.31, 6.47, 10.85], "O62": [1.35, 8.34, 2.83], "O63": [5.57, 7.18, 9.95], "O64": [4.28, 2.88, 10.47], "O65": [8.04, 4.44, 2.07], "O66": [5.87, 3.84, 6.74], "O67": [10.41, 8.63, 4.76], "O68": [6.79, 1.08, 0.3], "O69": [8.05, 3.19, 9.64], "O70": [8.78, 9.86, 6.69], "O71": [3.44, 1.49, 2.39], "O72": [2.33, 7.25, 7.62], "O73": [7.53, 2.31, 4.31], "O74": [1.0, 10.54, 6.13], "O75": [5.95, 4.93, 4.22], "O76": [0.12, 3.72, 0.63], "O77": [2.59, 4.58, 6.71], "O78": [10.08, 1.5, 10.01], "O79": [9.78, 1.59, 7.48], "O80": [2.48, 4.45, 4.0], "O81": [8.9, 7.62, 2.83], "O82": [6.11, 8.03, 4.27], "O83": [0.55, 2.24, 2.78], "O84": [1.88, 9.37, 0.04], "O85": [9.94, 5.39, 8.88], "O86": [7.17, 5.76, 8.25], "O87": [0.75, 9.53, 8.53], "O88": [5.77, 2.88, 2.13], "O89": [6.55, 10.82, 5.9], "Zr90": [4.49, 7.41, 8.03], "Zr91": [0.79, 5.48, 7.75], "Zr92": [1.76, 7.99, 9.61], "Zr93": [8.18, 0.37, 4.97], "Zr94": [7.35, 2.85, 0.66], "Zr95": [2.52, 10.81, 1.46], "Zr96": [4.41, 5.19, -0.19], "Zr97": [9.41, 3.4, 3.21], "Zr98": [10.46, 10.26, 10.58], "Zr99": [5.48, 1.82, 6.74], "Zr100": [9.79, 6.57, 4.32], "Zr101": [1.53, 4.06, 2.33], "Zr102": [7.21, 5.27, 6.0], "Zr103": [2.76, 5.99, 5.14], "Zr104": [10.26, 9.55, 2.82], "Zr105": [10.56, 6.12, 10.76], "Zr106": [4.77, 8.91, 11.19], "Zr107": [3.39, 1.39, 9.45], "Zr108": [0.95, 8.51, 6.37], "Zr109": [7.04, 10.16, 8.16], "B110": [6.0, 3.12, 3.83]}}, "gap_in_hse06_ev": 5.17, "gap_in_r2scan_ev": 4.0, "levels": [{"charges": "+1/0", "above_valence_edge_in_hse06_ev": 0.95, "below_conduction_edge_in_hse06_ev": 4.22, "above_valence_edge_in_r2scan_ev": 0.26, "notes_on_hse06": ["Here a carrier lies mainly on the film's atoms beyond the defect's first neighbours at charge +1, in a trap that the film has anyway or that the defect made."]}, {"charges": "0/−1", "above_valence_edge_in_hse06_ev": 4.61, "below_conduction_edge_in_hse06_ev": 0.56, "above_valence_edge_in_r2scan_ev": 3.82, "notes_on_hse06": ["Here a carrier lies mainly on the film's atoms beyond the defect's first neighbours at charge −1, in a trap that the film has anyway or that the defect made."]}], "gained_by_the_glass_itself_in_r2scan_ev": 0.07, "states_in_hse06": [{"charge": "+1", "unpaired_electrons": 1, "carriers": "some trapped elsewhere in the film", "lowest_of_the_charges_tried_at_fermi_levels": "below 0.95 eV", "formation_energy_in_r2scan_ev": 1.51, "correction_included_in_hse06_ev": 0.03, "bonds_of_the_added_B": "O at 1.37, O at 1.38, O at 1.39 Å", "atoms_with_most_spin": [{"atom": "O35", "spin": 0.49, "from_the_added_atom_angstrom": 4.7, "bonds": "Zr at 1.99, Zr at 2.03 Å"}, {"atom": "O43", "spin": 0.48, "from_the_added_atom_angstrom": 6.4, "bonds": "Al at 1.86, Zr at 2.15, Zr at 2.26 Å"}], "other_minima": [{"uncorrected_energy_over_this_in_hse06_ev": 0.26, "unpaired_electrons": 1}, {"uncorrected_energy_over_this_in_hse06_ev": 0.37, "unpaired_electrons": 1}], "unpaired_electrons_tried_in_either_method": [1], "starts": {"HSE06": 3, "r²SCAN": 13}, "largest_force_ev_per_angstrom": 0.026, "relaxed_positions_of_atoms_that_moved_over_0.15_angstrom": {"Al6": [5.21, 0.73, 1.45], "Al10": [3.36, 0.92, 4.15], "Al11": [5.49, 6.81, 3.45], "Al14": [-0.18, 1.84, 0.9], "Al15": [7.3, 8.73, 2.82], "O20": [9.85, 2.28, 5.04], "O21": [6.39, 9.85, 1.64], "O24": [4.36, 10.91, 0.15], "O25": [5.07, 0.61, 8.15], "O26": [4.88, 1.9, 4.58], "O33": [6.2, 4.72, 0.48], "O35": [3.05, 4.46, 1.04], "O36": [8.17, 10.05, 3.69], "O37": [4.21, 10.06, 4.78], "O38": [8.84, 4.83, 4.77], "O39": [10.37, 11.08, 3.96], "O41": [3.43, 7.1, 0.27], "O43": [1.46, 5.87, 1.48], "O45": [9.0, 2.27, 1.58], "O46": [7.42, 1.41, 7.56], "O51": [3.9, 2.7, 7.38], "O53": [1.64, 1.89, 0.86], "O54": [6.36, 7.2, 1.9], "O57": [10.8, 8.16, 10.56], "O64": [4.2, 3.14, 10.12], "O68": [6.51, 1.16, 0.22], "O71": [3.76, 0.97, 2.42], "O73": [7.19, 2.14, 4.59], "O75": [6.24, 5.5, 4.24], "O76": [-0.11, 3.76, 0.77], "O79": [9.93, 1.63, 7.64], "O82": [6.14, 8.3, 4.16], "O83": [0.41, 2.25, 3.08], "O84": [1.92, 9.58, -0.04], "O88": [6.09, 2.08, 2.47], "Zr93": [8.37, 0.38, 5.07], "Zr94": [7.32, 2.95, 0.79], "Zr96": [4.39, 5.02, -0.31], "Zr97": [9.44, 3.56, 3.28], "Zr99": [5.71, 1.9, 6.6], "Zr101": [1.53, 3.86, 2.25], "Zr107": [3.67, 1.48, 9.28], "B110": [6.04, 2.07, 3.83]}}, {"charge": "0", "unpaired_electrons": 0, "lowest_of_the_charges_tried_at_fermi_levels": "above 0.95 eV and below 4.61 eV", "formation_energy_in_r2scan_ev": 1.77, "bonds_of_the_added_B": "O at 1.38, O at 1.38, O at 1.41 Å", "unpaired_electrons_tried_in_either_method": [0], "starts": {"HSE06": 2, "r²SCAN": 14}, "largest_force_ev_per_angstrom": 0.031, "relaxed_positions_of_atoms_that_moved_over_0.15_angstrom": {"Al6": [4.35, 2.62, 1.45], "Al7": [7.5, 5.94, 1.49], "Al11": [5.31, 6.7, 3.41], "Al12": [4.25, 4.53, 7.41], "Al14": [0.04, 1.91, 0.58], "Al15": [7.31, 8.63, 2.93], "O26": [4.92, 1.97, 4.57], "O29": [3.56, 6.89, 3.38], "O30": [4.48, 6.14, 6.44], "O33": [6.45, 4.68, 0.23], "O34": [-0.23, 4.87, 3.2], "O35": [3.57, 4.23, 1.43], "O36": [8.25, 9.9, 3.69], "O40": [4.19, 5.4, 8.95], "O45": [9.29, 2.42, 1.39], "O54": [5.83, 6.64, 1.73], "O62": [1.38, 8.48, 2.74], "O64": [4.4, 2.75, 10.62], "O67": [10.39, 8.59, 4.57], "O68": [6.94, 1.09, 0.49], "O73": [7.27, 2.06, 4.3], "O75": [6.02, 5.44, 4.33], "O76": [0.27, 3.75, 0.61], "O81": [8.35, 7.18, 2.75], "O82": [6.03, 8.23, 4.1], "O83": [0.66, 2.38, 2.93], "O88": [5.86, 2.65, 2.43], "Zr96": [4.64, 5.34, 0.01], "Zr97": [9.53, 3.51, 3.18], "Zr104": [10.37, 9.79, 2.77], "B110": [6.02, 2.25, 3.74]}}, {"charge": "−1", "unpaired_electrons": 1, "carriers": "some trapped elsewhere in the film", "lowest_of_the_charges_tried_at_fermi_levels": "above 4.61 eV", "formation_energy_in_r2scan_ev": 5.6, "correction_included_in_hse06_ev": 0.16, "bonds_of_the_added_B": "O at 1.38, O at 1.39, O at 1.40 Å", "atoms_with_most_spin": [{"atom": "Zr90", "spin": 0.27, "from_the_added_atom_angstrom": 6.9, "bonds": "O at 2.06, O at 2.10, O at 2.15, O at 2.17, O at 2.18, O at 2.23 Å"}, {"atom": "Zr92", "spin": 0.22, "from_the_added_atom_angstrom": 8.4, "bonds": "O at 2.05, O at 2.06, O at 2.18, O at 2.18, O at 2.21, O at 2.25, O at 2.34 Å"}, {"atom": "Zr96", "spin": 0.17, "from_the_added_atom_angstrom": 5.2, "bonds": "O at 1.96, O at 2.02, O at 2.11, O at 2.14, O at 2.33, O at 2.60 Å"}], "other_minima": [{"uncorrected_energy_over_this_in_hse06_ev": 0.07, "unpaired_electrons": 1}], "unpaired_electrons_tried_in_either_method": [1], "starts": {"HSE06": 2, "r²SCAN": 14}, "largest_force_ev_per_angstrom": 0.019, "relaxed_positions_of_atoms_that_moved_over_0.15_angstrom": {"Al11": [5.43, 6.73, 3.52], "O20": [9.97, 2.4, 4.96], "O26": [4.91, 1.97, 4.53], "O33": [6.19, 4.7, 0.37], "O40": [4.29, 5.25, 8.75], "O73": [7.25, 2.07, 4.23], "O75": [6.11, 5.38, 4.31], "O82": [6.1, 8.24, 4.21], "O83": [0.56, 2.3, 2.94], "O88": [5.83, 2.62, 2.36], "Zr92": [1.92, 7.94, 9.68], "Zr97": [9.48, 3.54, 3.19], "B110": [5.99, 2.23, 3.68]}}]}